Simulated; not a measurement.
{"formula": "ZrCoRhAl", "space_group": "F-43m", "property": "magnetocrystalline anisotropy and orbital moments", "method": {"name": "r²SCAN with spin–orbit coupling, in the projected form, by second variation, summed by tetrahedra", "program": "dft", "known_error": "On 20 ferromagnetic metals in our tests, given their measured structures and orders, it had the measured easy direction for 16 and the anisotropy constant within a factor of two for 10, but another order can reverse its sign. r²SCAN has no unique form for spins that can tilt. On 60 random magnets with small cells, in the DFT code but with smearing, older PAW data and coarser k-meshes, the spin–orbit part in its multicollinear form, which we trust less, differed from the projected form's by a median of 21%, and had the other sign for 6. In the projected form, second variation came within 10% of self-consistent runs for 56 of the 58 of those that had both."}, "notes": ["The anisotropy is for 0 K, and includes the dipolar energy. We haven't tested the orbital moments against measurements.", "The remaining notes are on the crystal's structure and ground state.", "r²SCAN can give a metal moments that are too large, or that the real one lacks, and can choose the wrong order."], "structure": {"cell": {"a": 6.207}, "sites": [["Zr", "4a", 0, 0, 0], ["Co", "4c", 0.25, 0.25, 0.25], ["Rh", "4d", 0.75, 0.75, 0.75], ["Al", "4b", 0.5, 0.5, 0.5]], "relaxed_in": "r²SCAN", "starting_structure": "a calculated one from the Open Quantum Materials Database"}, "values": {"anisotropy_constant_MJ_per_m3": -0.94, "anisotropy_energy_meV_per_magnetic_atom": -0.35, "easy_plane_at_right_angles_to": "c", "direction_is_clear_of_the_k_point_error": true, "orbital_moments_μB": {"spins along c": {"Co": 0.045, "Rh": 0.014}, "spins along a": {"Co": 0.045, "Rh": 0.005}}}, "ground_state": {"method": "r²SCAN", "program": "dft", "energy_above_hull_meV_per_atom": 0, "magnetic_order": "antiferromagnetic"}, "notes_on_the_results": {"notes": ["In the calculated order, spins are opposed in 2/3 of the Co–Co pairs at 4.39 Å and in none at 6.21 Å. The real crystal's pattern can be another.", "Spin–orbit coupling is added to the collinear state by second variation. In r²SCAN the spin moments within atomic spheres are Co ±1.44, Rh ±0.12 μB.", "The spins lie in the plane at right angles to c. Along c they cost 0.349 meV per magnetic atom more, so K = −0.94 MJ/m³, to within about 0.06 from the k-points and how they are summed. The order has less symmetry than the crystal, and this is for the domain whose spins are reversed by the shortest step along [011] and kept by that along [110].", "In meV per magnetic atom, the energy along a less that along c is made of −0.340 from spin–orbit coupling in second variation with smearing, −0.003 from removing the smearing and −0.006 from the dipolar fields between the atoms (without a sample's shape). Half the change in each element's spin–orbit energy is Zr −0.051, Co −0.101, Rh −0.182, Al +0.004. That splits what two elements cause together equally between them, and would add up to the first part if second order were exact.", "Orbital moments are means over a site's atoms, projected on orthogonalised (Löwdin) atomic orbitals, in second variation, and positive where parallel to the atom's spin.", "The dipolar part is summed over the spin density of the run without spin–orbit coupling. It leaves out each atom's field on itself, taking an atom to be all the points that lie nearest to it.", "In its projected form, r²SCAN sees the spin density only along the direction that is being tested, so a tilt of the spins away from that direction has no exchange field.", "The finest k-mesh has 3,456 points. The directions' energies are summed on it by tetrahedra, which have no smearing but converge more slowly with the k-mesh. The density, the spin and orbital moments and the elements' shares have a Gaussian smearing of 0.1 eV. The PAW data and the cutoff, of 561 eV, are the defaults of the DFT code."]}, "run_times": {"this_property": ["r²SCAN single point (8 atoms, 432 k-points, spin-polarised): 19 s on 4 vCPUs (Intel Xeon).", "NumPy and SciPy, dipolar sum over the spin density: 2 s on 4 vCPUs (Intel Xeon).", "r²SCAN single point with force-theorem magnetic anisotropy, continued from the converged state (8 atoms, 432 k-points, 3,456-point k-mesh for the non-self-consistent bands, spin-polarised): 2.9 min on 4 vCPUs (Intel Xeon).", "Together these used 13 vCPU-minutes."]}}